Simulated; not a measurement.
{"formula": "TlBS2", "space_group": "R-3c", "property": "Bader charges", "method": {"name": "r²SCAN+rVV10, with Bader's analysis of the density", "program": "our DFT code", "known_error": "In our tests on over 100 crystals, our DFT code's and VASP's mean charges of an element differed by 0.01 e in the median, and by about 0.3 e at most, in perchlorates, where our DFT code's match a calculation with all the electrons."}, "notes": ["Sites are numbered by element in the order of the structure's list, and are given only where an element's atoms differ by 0.05 e or more.", "A Bader charge is not an oxidation state: in a salt it's usually smaller, and in an alloy it also counts how the atoms share the space.", "Our own script averages the atoms' charges, and gives any maximum of the density on a bond between two like atoms of a non-metal or metalloid to those atoms.", "The values leave out spin–orbit coupling.", "The remaining notes are on the crystal's structure and ground state.", "The gap in r²SCAN+rVV10 is typically 20 to 30% too narrow, by our tests.", "With spin–orbit coupling a gap in r²SCAN+rVV10 is usually too narrow, so it needn't be nearer the real one than the gap without."], "values": {"mean_charges_e": {"Tl": 0.64, "B": 1.77, "S": -1.21}, "charges_of_unlike_sites_e": {"S1": -1.16, "S2": -1.26}, "mean_basin_volumes_Å3": {"Tl": 31.1, "B": 4.4, "S": 30.2}}, "structure": {"cell": {"a": 15.956, "c": 7.827}, "sites": [["Tl", "18e", 0.4617, 0, 0.25], ["B", "18e", 0.1113, 0, 0.25], ["S", "18e", 0.2229, 0, 0.25], ["S", "18e", 0.883, 0, 0.25]], "relaxed_in": "r²SCAN+rVV10", "starting_structure": "a calculated one from the Open Quantum Materials Database"}, "ground_state": {"method": "r²SCAN+rVV10", "program": "our DFT code", "energy_above_hull_meV_per_atom": 25, "magnetic_order": "none"}, "notes_on_the_results": {"notes": ["The remaining notes are on the crystal's structure and ground state.", "The crystal lies 25 meV per atom above another structure of this formula, a measured one (COD 4027829) in space group R-3m."]}, "run_times": {"this_property": ["Our DFT code, r²SCAN+rVV10 single point with Bader charges (24 atoms, 80 k-points): 22 s on 16 vCPUs (Intel Xeon)."]}}